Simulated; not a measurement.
{"film": "Mo3Si", "face": "Mo₃Si(110)", "precursor": "Mo(CO)6", "co_reactants": ["SiH3Cl"], "about": "A calculated cycle of thermal atomic layer deposition (ALD), in growth on one face of the film itself, so it says nothing of nucleation on another material. Its values are calculated, and use a measurement only where they say so. The precursor and the process may never have been tried, and volatility wasn't calculated. * marks an adsorbed species, (g) a gas and (s) a solid. Formulas show which atoms are joined, and no multiple bonds.", "caveat": "In rev-vdW-DF2's tests of this slab with Cl, CO and an adatom, a finer k-mesh than the energies' moved an energy of adsorption by up to 0.008 eV (0.5%), a wider cell (where the site was the same) by 0.005 eV (0.3%), and more held layers by 0.05 eV (3.1%), where the percentages are of those energies' mean size.", "series": ["Thermal ALD on Mo₃Si(110) with SiH3Cl, in which the metal's precursor changes", "Thermal ALD on Mo₃Si(110) from Mo(CO)6, in which the co-reactant changes", "Thermal ALD from Mo(CO)6 and SiH3Cl, in which the film or its face changes"], "conditions": "Mo(CO)6 at 10 Pa for 2 s, then SiH3Cl at 100 Pa for 10 s, each followed by 5 s in vacuum.", "method": {"slab": "The slab was cut from the crystal at rev-vdW-DF2's lattice (a = 4.891 Å), and is 6.7 Å thick, with its lowest 44% of atoms held and Si outermost. In rev-vdW-DF2 it had the lowest surface energy of 15 endings of 5 low-index faces that aren't polar, each in its smallest cell, at chemical potentials midway between those of the film's equilibria with its two neighbouring solids.", "dft": "Plane-wave PAW DFT in our DFT code. Each adsorbed fragment and each step was calculated alone on a slab about 11 to 14 Å wide. Learned potentials proposed poses and paths, and rev-vdW-DF2 gave the structures and the adsorbates' harmonic vibrations. r²SCAN+rVV10, optB88-vdW and RPBE are single points on those. optB88-vdW is close kin to rev-vdW-DF2, so their agreement shows little. RPBE has no dispersion, and can leave a molecule unbound on those structures, which acts as a false barrier to its landing, so its kinetics means little for bulky precursors.", "network": "The steps were listed by rule: the loss of each ligand, the scissions of small fragments, chosen transfers of H and of ligands, and the ways to volatile products. A step outside that list may be faster. A metal complex or silane that any of our cycles doses is taken only in the pose in which it lands, even where a step makes it on the face. Some have a form that is lower by 0.2 to about 2 eV, so such a step can be far too slow. No step here joins C* to C2*, which can matter. ", "rates": "Harmonic transition-state theory, on the adsorbates' own modes less a saddle's lowest, with those under 50 cm⁻¹ raised to that, and ideal gases with their full entropy. There's no tunnelling, and equivalent paths count once. Diffusion and a molecule's landing in its adsorbed state are assumed to have no barrier. An atom joins or leaves a solid, with no barrier, as a bare adatom. On a flat face a lone one usually lies well above the solid, so the last ligand may leave more easily at a real step or island. A metal atom can also do so with one of the face's O, as at a kink, and in a further run with one halogen. Either can give etching, which may or may not be real. Where DFT's layers of a compound film's own elements, or of Al or Zn, gather into islands, atoms also pass straight between those and the solids, which can speed etching as well as growth, though a step's values are a lone adatom's. Other atoms first have to leave theirs.", "simulation": "Our own mean-field rate equations, with 15 sites a nm² and nothing fitted to measurements, ran from the clean face for up to 100 cycles. Residues can go on building up for thousands, so even a growth that isn't marked as still changing may later fall, or stop. By-products never return, one with a metal, Si or B but no C or H leaves no faster than its vapour pressure in that functional allows (where it isn't also a reactant, and the calculated solids and 100 Pa of O2 can make it up; RPBE's is often many powers of ten above the others', and can give false etching), and the face keeps its structure. In a cycle, residues stay on top and block the face, and a solid that their chemical potentials favour is only noted. The precursor was also run by itself, on the steps that all its cycles on this face share, and once more with its metal's carbides, nitrides, oxides and phosphides free to grow and one atomic layer of the film within reach. Any carbon of its own can also become graphite, with no barrier, in a third such run, and in no other. In those three its own O, and its N except on a nitride, are crowded as its other fragments are. No other solid has a surface of its own, so the model can miss the growth of an oxide that ends a real window. The cycles ended sooner only where they repeated exactly, or were very slow to integrate. Any others are marked as still changing if their deposit varied by over 5% plus 0.005 atoms a nm² in the last 30, unless they swing. A swing's mean can depend on the time steps. The metal and each calculated compound of the film's two elements can grow, with no barrier to nucleation or to mixing, though a bare metal atom reaches a compound only through its pure solid, and one atomic layer of the earlier film can react in each cycle, or in the whole of a reactant's run by itself. Many windows rest on that depth. Si or B that nothing takes up stays adsorbed, so its dose limits itself by assumption. Bare foreign adatoms that are under 1e-20 a site name no solid, unless the face also holds islands of them, or bare carbon chains.", "crowding": "A fragment's binding weakens as in DFT's layers of it, or of one with the same two or more atoms other than H, and steeply beyond the densest, which a small cell can make too sharp for a large ligand. Any other, and NH3, is raised by the layer's spreading pressure times its van der Waals footprint, and if it's volatile by at most its binding. Any attraction in DFT's layers is left out, unless single atoms gather into islands. A gas with a calculated vapour pressure counts as volatile above 1e-4 Pa, a sharp switch that can itself start or stop the growth. Only this cycle's own layers lend their curves, so another cycle on this face may crowd the same fragment differently. A molecule that may lie on top of the layer takes almost no room, so one that evaporates slowly can pile up past a layer. A metal complex's saddle is raised as its reactants are, and any other by the mean of its two sides. There are no hydrogen bonds between unlike species, so NH3 and H2O are hindered too much. In 5678 of our rev-vdW-DF2 calculations of a fragment or a saddle in a layer of another, made after this rule was chosen, the mean rise was 0.52 eV, and 0.80 eV by this rule, whose mean error was 0.50 eV (77% of the rises' mean size). 40% of those layers were of O, CO, Cl or F, and 75% on pure metals. A full layer can jam, since a step's products need their whole size in it, which can give a false lack of growth. Growth can be very sensitive to those sizes: making one residue 7% smaller cut one cycle's a hundredfold, and giving fragments that differ only in H their own sizes, in place of one, moved some onsets by over 200 K, in several functionals alike. The model also assumes that H crowds only H, that bare metal atoms crowd only each other, that a co-reactant's own O, N, halogen, Si, B, Al or Zn species crowd only each other (but for O beside a halide or oxide precursor), and that all the rest crowd each other. In DFT's layers those groups do crowd each other. The assumption stands in for a real layer's defects and for reactions on top of it, so the groups' amounts can add up to more than a real face holds. One further run has a single group."}, "checks_against_measurements": ["This model missed our pass mark against published processes (70% of each outcome right, and temperatures within 50 K, better than guessing their median and 75% in order). So did an earlier version, whose cases guided its changes. It ran at its own doses, on flat faces, and is fitted to no case, but wasn't built blind to any. Growth counted, self-limited or not, at any temperature that the paper tried, unless one foreign solid stayed favoured. The figures are rev-vdW-DF2's. Its new cases are too few for a pass. Of 6 processes that grew the metal, it grew it in 3, but all of those are just old cases with one more dose. In 6 that grew an oxide or a nitride, it grew no metal, but nothing else either. For 7 precursors, its temperatures of decomposition were a mean 219 K from the published ones (42% of the absolute temperature; +162 K with its sign), or 120 K (23%; +40 K) if their carbon can become graphite, against 85 K for guessing their median. Many of the published ones are only upper bounds, and one is disputed. On the old cases, which are no test of the changes, it grew the metal in 19 of the 24 that did (RPBE in 4, and rev-vdW-DF2 in 2 if every adsorbate crowds every other), and wrongly in 3 of the 11 that didn't. It was off by 78 K (16%; +58 K) in 18 lowest reported temperatures of growth, against 47 K for guessing, and by 267 K (50%; +255 K) in 8 of decomposition, or 126 K (24%; +37 K) with graphite, against 86 K. Temperatures outside 50 to 650 °C count as those ends, and without graphite 9 of the 15 precursors didn't decompose below 650 °C. Most of the processes that grew the metal burn the ligands of Ru, Rh or Ir, and none confirms the model's growth from a chloride, or of a silicide or an aluminide.", "Against the tabulated enthalpies of 26 whole reactions of 12 precursors (halides, carbonyls and RuO₄), for each molecule of precursor, the mean absolute error was 1.57 eV (47% of the mean size) in rev-vdW-DF2, 1.59 (47%) in r²SCAN+rVV10, 1.94 (57%) in optB88-vdW and 1.76 (52%) in RPBE. Every one was too far uphill in every method, so the methods' spread doesn't show this error. VASP repeated three of them in all but RPBE, and was a further 0.05 to 0.36 eV uphill (2% to 13% of the error). In rev-vdW-DF2, 93 differences between them of over 0.3 eV (5.1 on average) were 15% off, and 95% had the right sign. So rev-vdW-DF2 missed our pass mark (0.5 eV and 15%). For 3 that burn two precursors' ligands, the mean absolute error was 5.53 eV (8.9% of the mean size) in rev-vdW-DF2, 4.46 (7.1%) in r²SCAN+rVV10, 5.67 (9.1%) in optB88-vdW and 4.88 (7.8%) in RPBE. So rev-vdW-DF2 missed our pass mark (the same).", "Against 15 barriers of small molecules on Ru, Rh, Ir and NiAl, derived from measurements (three are those of functionals that match molecular beams, one of them RPBE), the mean absolute error was 0.41 eV (46% of the mean size) in rev-vdW-DF2, 0.50 (55%) in r²SCAN+rVV10, 0.35 (39%) in optB88-vdW and 0.16 (18%) in RPBE. On average rev-vdW-DF2 put the 7 from the gas 0.56 eV (77%) too low, the 5 splittings on the surface 0.29 eV (31%) too low and the 3 recombinations 0.28 eV (22%) too high. In rev-vdW-DF2, 29 differences between them of over 0.2 eV (0.87 on average) were 58% off, and 86% had the right sign. So rev-vdW-DF2 missed our pass mark (0.2 eV and 25%, with differences under 50% off and 85% right in sign). RPBE met it. Trends between faces are barely tested. No measured case had a halogen, a precursor or a large ligand, or was on Mo or a silicide.", "Against 9 binding energies of H, O and small molecules on Ru, Rh and Ir, derived from measurements, the mean absolute error was 0.33 eV (29% of the mean size) in rev-vdW-DF2, 0.49 (43%) in r²SCAN+rVV10, 0.33 (29%) in optB88-vdW and 0.29 (25%) in RPBE. In rev-vdW-DF2, all of them were too strong. RPBE's error is mostly that of NH₃ and two alkanes, which it binds too weakly or not at all. In rev-vdW-DF2, 7 differences between them of over 0.2 eV (0.61 on average) were 25% off, and 100% had the right sign. So rev-vdW-DF2 missed our pass mark (0.2 eV and 25%, with differences under 50% off and 85% right in sign). Trends between faces are barely tested. No measured case had a halogen, a precursor or a large ligand, or was on Mo or a compound."], "this_network": {"fragments": 61, "steps": {"with a saddle": 82, "with no saddle on their lowest proposed path": 4, "with an estimated top": 1, "dropped, since a fragment of theirs falls apart by itself": 1}, "layers": 16}, "how_steps_are_given": "Each functional's list is the reaction energy and the barrier (electronic, in eV), and log10 of the rate constant per second at 200, 300 and 400 °C. All are for the bare face, and count from reactants that lie apart, so crowding changes them. A rate is the constant times each reactant's coverage, and a landing's is for one site at its dose's pressure. The bonds and the prefactor are rev-vdW-DF2's, and the prefactor goes with the electronic barrier at 300 °C. The lists of fastest steps rank only scissions, chosen transfers and desorption, and not additions or most other reverse steps, which may be faster.", "cycle": {"simulation": "rev-vdW-DF2's at 400 °C", "outcome": "no growth of Mo3Si", "route": "A closed route for one unit of film, which doesn't run at any useful rate. It's pieced together from the commonest steps in any of that simulation's cycles, with a preference for taking up a co-reactant and for ordinary by-products.", "net": {"reaction": "3 Mo(CO)6(g) + 4/3 SiH3Cl(g) → Mo3Si(s) + 1/3 SiCl4(g) + 18 CO(g) + 2 H2(g)", "electronic energy, and free energy at 200, 300 and 400 °C with each gas at 1 bar, in eV": {"rev-vdW-DF2": [13.75, 2.05, -0.16, -2.35], "r²SCAN+rVV10": [14.18, 2.49, 0.27, -1.92], "optB88-vdW": [13.96, 2.27, 0.05, -2.14], "RPBE": [12.39, 0.69, -1.52, -3.71]}, "agreement": "The functionals disagree on the sign at 300 °C, where they differ by up to 1.79 eV, or 358% of its mean size.", "by_other_methods": {"about": "Enthalpy at 298 K, partly from measurement. The gases and the solid's free atoms are in each method, in Gaussians, with rev-vdW-DF2's vibrations. The atoms condense by their elements' measured enthalpies of sublimation (CRC Handbook, 2000), and a compound forms from its elements in rev-vdW-DF2. It has no spin–orbit coupling, whose lowering of a heavy atom would put deposition further downhill. No rate or simulation uses it. Against the tabulated enthalpies of 12 reductions of gaseous halides and oxides by H₂, the mean absolute error was 0.46 eV (20% of the mean size) in ωB97M-V, 0.55 (23%) in ωB97M(2) and 0.35 (15%) in CCSD(T). So ωB97M-V missed our pass mark (0.5 eV and 15%). On the 26 reactions by which the slabs' methods were checked, the mean absolute error was 0.72 eV (21% of the mean size) in ωB97M-V, 0.85 (25%) in ωB97M(2) and 0.32 (9.4%) in CCSD(T). On the 3 that burn ligands, the mean absolute error was 1.68 eV (2.7% of the mean size) in ωB97M-V, 1.68 (2.7%) in ωB97M(2) and 0.32 (2.1%) in CCSD(T) (on the 1 that gave a value). No scored case had Rh or Ir.", "enthalpy_at_25_°C_eV": {"CCSD(T)": 6.14, "ωB97M-V": 5.01, "ωB97M(2)": 7.65}}}, "doses": [{"dose": "Mo(CO)6", "sum": "3 Mo(CO)6(g) + Si* → Mo3Si(s) + 18 CO(g)", "steps": [{"step": "Mo(CO)6(g) → Mo(CO)6*", "times": "3", "rev-vdW-DF2": [-0.39, 0.0, 3.7, 3.2, 2.9], "r²SCAN+rVV10": [-0.51, 0.0, 3.7, 3.7, 3.6], "optB88-vdW": [-0.53, 0.0, 3.7, 3.7, 3.6], "RPBE": [0.34, 0.34, -4.1, -3.2, -2.6]}, {"step": "Mo(CO)6* → Mo(CO)5* + CO*", "times": "3", "rev-vdW-DF2": [-2.21, 4.9, 6.1, 7.0], "r²SCAN+rVV10": [-2.17, 0.8, 3.9, 5.3, 6.3], "optB88-vdW": [-1.93, 4.1, 5.4, 6.4], "RPBE": [-1.06, 1.68, -5.4, -2.4, -0.3], "bonds_at_the_saddle": "Mo–C 2.46 Å", "log10_prefactor": 12.4}, {"step": "Mo(CO)5* → Mo(CO)4* + CO*", "times": "3", "rev-vdW-DF2": [-0.89, 0.28, 9.7, 10.3, 10.7], "r²SCAN+rVV10": [-0.93, 0.26, 10.0, 10.5, 10.9], "optB88-vdW": [-0.97, 0.21, 10.5, 10.9, 11.2], "RPBE": [-1.26, 0.05, 12.2, 12.3, 12.4], "bonds_at_the_saddle": "Mo–C 2.94 Å", "log10_prefactor": 12.8}, {"step": "Mo(CO)4* → Mo(CO)3* + CO*", "times": "3", "note": "Its lowest proposed path had no saddle. Any further barrier is the height of a pose on that path over the lowest one.", "rev-vdW-DF2": [-0.82, 8.8, 9.4, 9.8], "r²SCAN+rVV10": [-0.82, 0.36, 8.5, 9.1, 9.6], "optB88-vdW": [-0.74, 0.4, 8.1, 8.8, 9.3], "RPBE": [-0.69, 0.54, 6.5, 7.5, 8.2], "log10_prefactor": 12.3}, {"step": "Mo(CO)3* → Mo(CO)2* + CO*", "times": "3", "rev-vdW-DF2": [0.25, 0.51, 7.1, 8.0, 8.7], "r²SCAN+rVV10": [0.32, 0.54, 6.8, 7.8, 8.5], "optB88-vdW": [0.25, 0.53, 6.9, 7.8, 8.5], "RPBE": [0.24, 0.67, 5.4, 6.6, 7.4], "bonds_at_the_saddle": "Mo–O 2.77 Å", "log10_prefactor": 12.5}, {"step": "Mo(CO)2* → Mo(CO)* + CO*", "times": "3", "note": "Its lowest proposed path had no saddle. Any further barrier is the height of a pose on that path over the lowest one.", "rev-vdW-DF2": [0.11, 8.0, 8.8, 9.3], "r²SCAN+rVV10": [0.18, 0.45, 7.7, 8.5, 9.1], "optB88-vdW": [0.11, 0.44, 7.8, 8.5, 9.1], "RPBE": [0.12, 0.58, 6.2, 7.3, 8.0], "log10_prefactor": 12.4}, {"step": "Mo(CO)* → Mo* + CO*", "times": "3", "rev-vdW-DF2": [0.11, 0.35, 8.3, 8.9, 9.4], "r²SCAN+rVV10": [0.14, 0.35, 8.3, 8.9, 9.4], "optB88-vdW": [0.13, 0.4, 7.9, 8.6, 9.1], "RPBE": [0.18, 0.57, 6.0, 7.0, 7.7], "bonds_at_the_saddle": "Mo–O 2.65 Å", "log10_prefactor": 12.0}, {"step": "CO* → CO(g)", "times": "18", "rev-vdW-DF2": [1.69, 1.69, -1.4, 1.5, 3.6], "r²SCAN+rVV10": [1.72, 1.72, -1.8, 1.2, 3.3], "optB88-vdW": [1.66, 1.66, -1.1, 1.8, 3.8], "RPBE": [1.3, 1.3, 2.7, 4.9, 6.5], "log10_prefactor": 16.3}, {"step": "Mo* → Mo(s)", "times": "3", "reaction_energy_eV": {"rev-vdW-DF2": -1.19, "r²SCAN+rVV10": -1.27, "optB88-vdW": -1.19, "RPBE": -1.09}}, {"step": "3 Mo(s) + Si* → Mo3Si(s)", "reaction_energy_eV": {"rev-vdW-DF2": -0.87, "r²SCAN+rVV10": -1.03, "optB88-vdW": -0.8, "RPBE": -0.95}}]}, {"dose": "SiH3Cl", "sum": "4/3 SiH3Cl(g) → 1/3 SiCl4(g) + 2 H2(g) + Si*", "steps": [{"step": "SiH3Cl(g) → SiH3Cl*", "times": "4/3", "rev-vdW-DF2": [-1.57, 0.0, 5.0, 5.0, 4.9], "r²SCAN+rVV10": [-1.69, 0.0, 5.0, 5.0, 4.9], "optB88-vdW": [-1.43, 0.0, 5.0, 5.0, 4.9], "RPBE": [-0.9, 0.0, 5.0, 5.0, 4.9]}, {"step": "SiH3Cl* → SiH2Cl* + H*", "times": "4/3", "rev-vdW-DF2": [0.25, 0.25, 10.6, 11.1, 11.5], "r²SCAN+rVV10": [0.32, 0.32, 9.9, 10.6, 11.0], "optB88-vdW": [0.27, 0.27, 10.5, 11.0, 11.4], "RPBE": [0.29, 0.29, 10.2, 10.8, 11.2], "bonds_at_the_saddle": "Si–H 2.34 Å", "log10_prefactor": 13.4}, {"step": "SiH2Cl* → SiHCl* + H*", "times": "4/3", "rev-vdW-DF2": [0.09, 0.12, 12.2, 12.3, 12.5], "r²SCAN+rVV10": [0.01, 0.02, 13.0, 13.1, 13.1], "optB88-vdW": [0.2, 0.22, 11.0, 11.4, 11.7], "RPBE": [0.14, 0.14, 11.6, 11.9, 12.1], "bonds_at_the_saddle": "Si–H 2.25 Å", "log10_prefactor": 13.4}, {"step": "SiHCl* → SiCl* + H*", "times": "4/3", "rev-vdW-DF2": [0.21, 0.21, 10.8, 11.3, 11.6], "r²SCAN+rVV10": [0.2, 0.2, 11.0, 11.4, 11.7], "optB88-vdW": [0.26, 0.26, 10.3, 10.8, 11.2], "RPBE": [0.26, 0.26, 10.3, 10.8, 11.2], "bonds_at_the_saddle": "Si–H 2.40 Å", "log10_prefactor": 13.1}, {"step": "SiCl* → Cl* + Si*", "rev-vdW-DF2": [-0.14, 0.24, 10.0, 10.4, 10.7], "r²SCAN+rVV10": [-0.07, 0.36, 8.7, 9.3, 9.8], "optB88-vdW": [-0.07, 0.27, 9.6, 10.1, 10.5], "RPBE": [0.12, 0.39, 8.4, 9.1, 9.6], "bonds_at_the_saddle": "Si–Cl 2.30 Å", "log10_prefactor": 12.5}, {"step": "SiCl* + Cl* → SiCl2*", "times": "1/3", "rev-vdW-DF2": [-0.01, 0.41, 8.0, 8.8, 9.3], "r²SCAN+rVV10": [0.02, 0.48, 7.3, 8.2, 8.8], "optB88-vdW": [-0.05, 0.39, 8.2, 9.0, 9.5], "RPBE": [0.03, 8.8, 9.5, 9.9], "bonds_at_the_saddle": "Cl–Si 2.25 Å", "log10_prefactor": 12.4}, {"step": "SiCl2* + Cl* → SiCl3*", "times": "1/3", "rev-vdW-DF2": [-0.09, 0.25, 10.3, 10.8, 11.1], "r²SCAN+rVV10": [-0.09, 9.4, 10.0, 10.5], "optB88-vdW": [-0.14, 0.22, 10.6, 11.0, 11.3], "RPBE": [-0.15, 0.29, 9.8, 10.4, 10.8], "bonds_at_the_saddle": "Si–Cl 3.01 Å", "log10_prefactor": 12.9}, {"step": "SiCl3* + Cl* → SiCl4*", "times": "1/3", "note": "Its top is the highest of several saddles.", "rev-vdW-DF2": [1.21, 1.47, -3.3, -0.5, 1.4], "r²SCAN+rVV10": [1.04, 1.39, -2.5, 0.1, 2.0], "optB88-vdW": [1.14, 1.47, -3.3, -0.5, 1.4], "RPBE": [0.78, 1.41, -2.6, 0.0, 1.9], "bonds_at_the_saddle": "Si–Cl 2.14 Å", "log10_prefactor": 12.4}, {"step": "SiCl4* → SiCl4(g)", "times": "1/3", "rev-vdW-DF2": [0.43, 0.43, 11.7, 12.3, 12.7], "r²SCAN+rVV10": [0.47, 0.47, 11.3, 11.9, 12.4], "optB88-vdW": [0.54, 0.54, 10.6, 11.3, 11.9], "RPBE": [-0.3, 0.0, 13.0, 13.1, 13.1], "log10_prefactor": 16.1}, {"step": "2 H* → H2*", "times": "2", "rev-vdW-DF2": [-0.2, 0.04, 13.0, 13.1, 13.1], "r²SCAN+rVV10": [-0.16, 0.1, 13.0, 13.1, 13.1], "optB88-vdW": [-0.27, 0.0, 13.0, 13.1, 13.1], "RPBE": [-0.3, 0.0, 13.0, 13.1, 13.1], "bonds_at_the_saddle": "H–H 1.39 Å", "log10_prefactor": 13.4}, {"step": "H2* → H2(g)", "times": "2", "rev-vdW-DF2": [0.38, 0.38, 11.6, 12.2, 12.5], "r²SCAN+rVV10": [0.45, 0.45, 10.9, 11.5, 12.0], "optB88-vdW": [0.32, 0.32, 12.2, 12.6, 12.9], "RPBE": [0.16, 0.16, 13.0, 13.1, 13.1], "log10_prefactor": 15.5}]}]}, "competing_reactions": {"fastest_steps_of_each_reactant_and_ligand": {"Mo(CO)6*": [{"step": "Mo(CO)6* → Mo(CO)6(g)", "rev-vdW-DF2": [0.39, 0.39, 13.0, 13.1, 13.1], "r²SCAN+rVV10": [0.51, 0.51, 11.7, 12.5, 13.0], "optB88-vdW": [0.53, 0.53, 11.5, 12.3, 12.8], "RPBE": [-0.34, 0.0, 13.0, 13.1, 13.1], "log10_prefactor": 16.5}, {"step": "Mo(CO)6* → Mo(CO)5* + CO*", "values": "as above"}], "SiH3Cl*": [{"step": "SiH3Cl* → SiH2Cl* + H*", "values": "as above"}, {"step": "SiH3Cl* → SiH3* + Cl*", "rev-vdW-DF2": [0.08, 0.22, 10.4, 10.8, 11.0], "r²SCAN+rVV10": [0.09, 0.23, 10.2, 10.6, 10.9], "optB88-vdW": [0.13, 0.24, 10.1, 10.6, 10.9], "RPBE": [0.23, 0.29, 9.6, 10.1, 10.5], "bonds_at_the_saddle": "Si–Cl 2.63 Å", "log10_prefactor": 12.7}, {"step": "SiH3Cl* → SiH3Cl(g)", "rev-vdW-DF2": [1.57, 1.57, 0.6, 3.4, 5.3], "r²SCAN+rVV10": [1.69, 1.69, -0.7, 2.4, 4.5], "optB88-vdW": [1.43, 1.43, 2.0, 4.6, 6.4], "RPBE": [0.9, 0.9, 7.8, 9.3, 10.4], "log10_prefactor": 17.2}], "CO*": [{"step": "CO* → CO(g)", "values": "as above"}, {"step": "CO* → C* + O*", "rev-vdW-DF2": [0.68, 2.01, -8.8, -5.2, -2.6], "r²SCAN+rVV10": [0.72, 2.09, -9.7, -5.9, -3.3], "optB88-vdW": [0.7, 2.04, -9.1, -5.4, -2.8], "RPBE": [1.06, 2.32, -12.1, -7.9, -5.0], "bonds_at_the_saddle": "C–O 1.88 Å", "log10_prefactor": 12.5}]}, "the_precursor_alone": {"about": "One dose and purge of the precursor on the clean face at 400 °C, in rev-vdW-DF2's simulation.", "gases_given_off_less_taken_up_per_nm2": {"CO(g)": 0.092, "Mo(CO)6(g)": -0.015}, "left_on_each_nm2": {}, "one_of_its_routes": "Mo(CO)6(g) → Mo(s) + 6 CO(g)", "steps": [{"step": "Mo(CO)6(g) → Mo(CO)6*", "values": "as above"}, {"step": "Mo(CO)6* → Mo(CO)5* + CO*", "values": "as above"}, {"step": "Mo(CO)5* → Mo(CO)4* + CO*", "values": "as above"}, {"step": "Mo(CO)4* → Mo(CO)3* + CO*", "values": "as above"}, {"step": "Mo(CO)3* → Mo(CO)2* + CO*", "values": "as above"}, {"step": "Mo(CO)2* → Mo(CO)* + CO*", "values": "as above"}, {"step": "Mo(CO)* → Mo* + CO*", "values": "as above"}, {"step": "CO* → CO(g)", "times": "6", "values": "as above"}, {"step": "Mo* → Mo(s)", "values": "as above"}]}, "by_thermodynamics": {"about": "Each reactant's most favourable overall reaction by itself or with the film, whatever its rate, among the calculated solids and this network's gases, by rev-vdW-DF2's free energy at 300 °C.", "Mo(CO)6": {"reaction": "9/2 Mo3Si(s) + Mo(CO)6(g) → 1/2 Mo5Si3(s) + 6 Mo2C(s) + 3 SiO2(s)", "electronic energy, and free energy at 200, 300 and 400 °C with each gas at 1 bar, in eV": {"rev-vdW-DF2": [-16.12, -14.36, -13.98, -13.6], "r²SCAN+rVV10": [-16.93, -15.17, -14.79, -14.42], "optB88-vdW": [-16.72, -14.96, -14.59, -14.21], "RPBE": [-11.7, -9.94, -9.56, -9.18]}, "agreement": "The functionals agree on the sign at 300 °C, where they differ by up to 5.23 eV, or 40% of its mean size."}, "SiH3Cl": {"reaction": "15/16 Mo3Si(s) + SiH3Cl(g) → 9/16 Mo5Si3(s) + 1/4 SiCl4(g) + 3/2 H2(g)", "electronic energy, and free energy at 200, 300 and 400 °C with each gas at 1 bar, in eV": {"rev-vdW-DF2": [-0.74, -1.08, -1.14, -1.2], "r²SCAN+rVV10": [-0.75, -1.09, -1.15, -1.21], "optB88-vdW": [-0.6, -0.94, -1.0, -1.06], "RPBE": [-0.57, -0.91, -0.97, -1.04]}, "agreement": "The functionals agree on the sign at 300 °C, where they differ by up to 0.18 eV, or 17% of its mean size."}}, "decomposition_in_the_gas": {"method": "Single points in Gaussian bases in our DFT code, on PBE0-D3(BJ) structures, for the single steps that a search with the learned potential OrbMol-v2 found likeliest. Saddles have transition-state theory's rates, and bonds that break without one a ceiling, from rejoining at every collision. The rates are for 10 Pa of the vapour in 100 Pa of N2, and are forward ones alone, so less is lost where the products rejoin. Surfaces, chains and routes of several steps aren't counted, and can be far faster. Against 5 measured rates of silanes' and aluminium alkyls' eliminations at high pressure, the rates were off by a mean factor of 18.1 in ωB97M-V, 19.8 in PBE0-D3(BJ) and 86.0 in r²SCAN-D4. As free-energy barriers, in ωB97M-V, 8 differences between them of over 0.2 eV (0.68 on average) were 29% off, and 100% had the right sign. So ωB97M-V missed our pass mark (tenfold, with differences under 50% off and 85% right in sign). No transition metal's rate was checked, nor the slowing at low pressure. These rates aren't in the simulation.", "Mo(CO)6": {"fastest_at_400_°C": "Mo(CO)6 → Mo(CO)5 + CO", "log10 of a ceiling on the calculated channels' forward rate per second at 200, 300 and 400 °C": {"ωB97M-V": [1.6, 4.4, 5.6], "PBE0-D3(BJ)": [0.0, 3.2, 5.1], "r²SCAN-D4": [0.0, 3.2, 5.1], "ωB97M(2)": [0.3, 3.5, 5.2], "CCSD(T)": [1.2, 4.1, 5.5]}}, "SiH3Cl": {"fastest_at_400_°C": "SiH3Cl → SiHCl + H2", "log10 of the calculated channels' forward rate per second at 200, 300 and 400 °C": {"ωB97M-V": [-16.1, -11.2, -7.7], "PBE0-D3(BJ)": [-14.9, -10.2, -6.9], "r²SCAN-D4": [-14.4, -9.8, -6.6], "ωB97M(2)": [-17.2, -12.1, -8.5], "CCSD(T)": [-16.5, -11.5, -8.0]}}}}, "simulated_growth": {"about": "Simulated every 25 °C. Growth is the metal's atoms a nm² in the last cycle, and counts from 0.15. It's unlimited, as in chemical vapour deposition, if it's over 30 or if a dose of the precursor by itself still deposits over a quarter as much after 200 to 1,900 s of it, on the shared steps, which lack any traps or routes that this cycle's add. That deposit may then still be changing, by tenfold or more. What one reactant deposits otherwise is named at about that share, and etching is a net loss of the metal. Such rates assume an endless supply of gas. Self-limited growth needn't be saturated, since the cycle may clear the residues that stop a reactant by itself. A window is where growth is self-limited, the metal's share of the deposit is within 9 at.% of the film's, the precursor doesn't go on depositing with its residues, and no foreign solid is named. One is named only if it's favoured at the end of every dose (in unlimited growth, of the precursor's), among the elements and the incomplete set of compounds, nearly all binary, that were calculated. The face also has to hold over one atom a nm² of each of its foreign elements, even if only in whole ligands, so a solid may be favoured within a window too. Of several, the one that gains most for each of its atoms is named, though another may be more stable. All four functionals put every checked deposition from a halide, a carbonyl or RuO4 too far uphill, by about half of its enthalpy's mean size, so a lack of growth, or etching, may be false even where they agree.", "doubt": "Any metal from the precursor by itself grows at this compound face's rates, though it would soon cover the face, so such growth may be false. The precursor's carbon has no sink in the model's main runs, so any that stays shuts the face, and limits the growth by assumption. A lack of deposition by the precursor alone, or a window's upper end, is therefore no sign that it's stable. In the other limit, if its carbon can also become graphite with no barrier, which may be too easy, the precursor alone still stops up to 650 °C in rev-vdW-DF2. Other residues, or fragments that don't reach bare C, can still shut the face, so that is no sign of stability either.", "rev-vdW-DF2": {"outcomes": {"50 to 650 °C": "no growth of Mo3Si"}, "°C": [100, 150, 200, 250, 300, 350, 400], "Mo in a cycle": [0, 0, 0, 0, 0.005, 0.0092, 0.015], "Si in a cycle": [0, 0, 0, 0.0051, 0.01, 0.018, 0.031], "Mo from the precursor alone, with no sink for its carbon": [0, 0, 0, 0, 0.005, 0.0091, 0.015], "Mo from the precursor alone, if its residues can form solids, and its carbon graphite, with no barrier": [0, 0, 0, 0, 0.005, 0.0091, 0.015], "C left in broken ligands by its first dose": [0, 0, 0, 0, 0, 0, 0], "at_400_°C_where_the_cycles_give_no_growth": {"left_on_each_nm2": {"Si*": 21}, "most_limiting_step": "Mo(CO)6* → Mo(CO)5* + CO*, in the dose and purge of Mo(CO)6. Its barrier on the bare face is 0.71 eV. Made ten times faster both ways, it raises the growth a few cycles later from 0.015 to 0.15, the most of 18 tried that pile up no residue. Over the last 20 of 200 more cycles the mean growth is 0.15 with that haste, and 0.015 without."}}, "r²SCAN+rVV10": {"outcomes": {"50 to 650 °C": "no growth of Mo3Si"}, "°C": [100, 150, 200, 250, 300, 350, 400], "Mo in a cycle": [0, 0, 0, 0, 0.0092, 0.016, 0.025], "Si in a cycle": [0, 0, 0, 0.0098, 0.018, 0.032, 0.051], "Mo from the precursor alone, with no sink for its carbon": [0, 0, 0, 0, 0.0091, 0.016, 0.025], "Mo from the precursor alone, if its residues can form solids, and its carbon graphite, with no barrier": [0, 0, 0, 0, 0.0091, 0.016, 0.025], "C left in broken ligands by its first dose": [0, 0, 0, 0, 0, 0, 0], "at_400_°C_where_the_cycles_give_no_growth": {"left_on_each_nm2": {"Si*": 21}, "most_limiting_step": "Mo(CO)6* → Mo(CO)5* + CO*, in the dose and purge of Mo(CO)6. Its barrier on the bare face is 0.80 eV. Made ten times faster both ways, it raises the growth a few cycles later from 0.025 to 0.25, the most of 16 tried that pile up no residue. Over the last 20 of 200 more cycles the mean growth is 0.25 with that haste, and 0.025 without."}}, "optB88-vdW": {"outcomes": {"50 to 575 °C": "no growth of Mo3Si", "600 to 650 °C": "unlimited growth, off the film's composition"}, "°C": [100, 150, 200, 250, 300, 350, 400], "Mo in a cycle": [0, 0, 0.0052, 0.01, 0.018, 0.029, 0.044], "Si in a cycle": [0, 0, 0.01, 0.02, 0.035, 0.058, 0.089], "Mo from the precursor alone, with no sink for its carbon": [0, 0, 0.005, 0.01, 0.018, 0.029, 0.044], "Mo from the precursor alone, if its residues can form solids, and its carbon graphite, with no barrier": [0, 0, 0.005, 0.01, 0.018, 0.029, 0.044], "C left in broken ligands by its first dose": [0, 0, 0, 0, 0, 0, 0], "at_400_°C_where_the_cycles_give_no_growth": {"left_on_each_nm2": {"Si*": 18}, "most_limiting_step": "Mo(CO)6* → Mo(CO)5* + CO*, in the dose and purge of Mo(CO)6. Its barrier on the bare face is 0.79 eV. Made ten times faster both ways, it raises the growth a few cycles later from 0.044 to 0.44, the most of 16 tried that pile up no residue. Over the last 20 of 200 more cycles the mean growth is 0.44 with that haste, and 0.044 without."}}, "RPBE": {"outcomes": {"50 to 650 °C": "no growth of Mo3Si"}, "°C": [100, 150, 200, 250, 300, 350, 400], "Mo in a cycle": [0, 0, 0, 0, 0, 0, 0], "Si in a cycle": [0, 0, 0, 0, 0, 0, 0], "Mo from the precursor alone, with no sink for its carbon": [0, 0, 0, 0, 0, 0, 0], "Mo from the precursor alone, if its residues can form solids, and its carbon graphite, with no barrier": [0, 0, 0, 0, 0, 0, 0], "C left in broken ligands by its first dose": [0, 0, 0, 0, 0, 0, 0], "at_400_°C_where_the_cycles_give_no_growth": {"left_on_each_nm2": {"Si*": 18}}}, "rev-vdW-DF2, if every adsorbate crowds every other": {"50 to 650 °C": "no growth of Mo3Si"}, "rev-vdW-DF2, if a metal atom can join or leave the film with one halogen, as at a kink": {"50 to 650 °C": "no growth of Mo3Si"}}, "one_simulated_cycle": {"about": "Cycle 42 of rev-vdW-DF2's simulation at 400 °C, on each nm². Only the largest amounts are given.", "doses": [{"dose": "Mo(CO)6", "gases_given_off_less_taken_up": {"CO(g)": 0.092, "Mo(CO)6(g)": -0.015}, "left_after_its_purge": {"Si*": 21}, "change_in_solids": {}}, {"dose": "SiH3Cl", "gases_given_off_less_taken_up": {"H2(g)": 0.089, "SiH3Cl(g)": -0.06, "SiCl2(g)": 0.029}, "left_after_its_purge": {"Si*": 21}, "change_in_solids": {}}]}, "simulated_window_up_to_400_°C": {"rev-vdW-DF2": "none", "r²SCAN+rVV10": "none", "optB88-vdW": "none", "RPBE": "none", "agreement": "No functional has one.", "rev-vdW-DF2, if every adsorbate crowds every other": "none", "rev-vdW-DF2, if a metal atom can join or leave the film with one halogen, as at a kink": "none"}}